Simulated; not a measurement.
{"formula": "AuGaO2", "space_group": "P6_3/mmc", "property": "orbital make-up of the electronic states", "method": {"name": "r²SCAN, with Löwdin's projections of the states", "program": "our DFT code", "known_error": "In our tests on 61 crystals, our DFT code and VASP agreed within 0.05 eV on a centre and 1 point on a share nine times in ten, but another choice of orbitals often changes a share by 10 to 60% of itself, and typically moves a centre by 0.1 eV, or by 0.3 for an early metal's d and 0.7 for a metal's p."}, "notes": ["Our DFT code projects the states on free atoms' orbitals, made orthogonal by Löwdin's method, and our own script averages over energy, so counts and shares are approximate.", "A shell's centre is the mean energy of the middle 80% of its filled states, over all its element's atoms, and its marks are the means around their 10% and 90% points. Its count includes its share of the bonds, so a formally empty shell has one too.", "What a shell has below the lowest energy that is counted, as in the 2s bands of N, O and F, is left out, so its count can be short.", "Energies are from the valence-band top, and states are counted down to −12 eV, or −17 for Ga 4s. A shell may have gaps between its marks, so its centre is a mean and needn't be a level. Weight in a distant band can pull a mark far out, and the centre too.", "The shares of the highest filled and the lowest empty state are means over any states that are degenerate with them. Those within 0.3 eV can differ, since a flatter band nearby can outweigh that state.", "These states are calculated without spin–orbit coupling, which would split Au 5d."], "caution": "Some of these results are doubtful; see the notes after them.", "values": {"filled_shells": {"Au 5d": {"electrons_per_atom": 9.5, "centre_eV": -3.45, "lower_mark_eV": -5.7, "upper_mark_eV": -1.5}, "Ga 4s": {"electrons_per_atom": 0.5, "centre_eV": -7.96, "lower_mark_eV": -8.7, "upper_mark_eV": -4.7}, "Ga 4p": {"electrons_per_atom": 0.7, "centre_eV": -5.97, "lower_mark_eV": -7.7, "upper_mark_eV": -3.4}, "O 2p": {"electrons_per_atom": 4.9, "centre_eV": -5.18, "lower_mark_eV": -8.1, "upper_mark_eV": -2.6}}, "shares_within_0.3_eV_of_the_valence_band_top_percent": {"Au 5d": 64, "O 2p": 24, "the rest": 12}, "shares_within_0.3_eV_of_the_conduction_band_bottom_percent": {"Au 5d": 28, "Ga 4s": 18, "O 2p": 7, "Ga 4p": 1, "the rest": 45}, "shares_of_the_highest_filled_state_percent": {"Au 5d": 64, "O 2p": 25, "the rest": 11}, "shares_of_the_lowest_empty_state_percent": {"Au 5d": 29, "Ga 4s": 20, "O 2p": 3, "the rest": 47}}, "structure": {"cell": {"a": 3.003, "c": 12.32}, "sites": [["Au", "2c", "1/3", "2/3", 0.25], ["Ga", "2a", 0, 0, 0], ["O", "4f", "1/3", "2/3", 0.0802]], "relaxed_in": "r²SCAN", "starting_structure": "a calculated one from the Materials Project"}, "ground_state": {"method": "r²SCAN", "program": "our DFT code", "energy_above_hull_meV_per_atom": 3, "magnetic_order": "none"}, "notes_on_the_results": {"notes": ["The rest of the states lies in shells that aren't named, such as most elements' outer s, or in no orbital, as between the atoms. At the conduction-band bottom it is so large that the named shells are a poor description. Most metals' empty p shells aren't projected on, so their neighbours' counts and shares take in part of that weight.", "The remaining notes are on the crystal's structure and ground state.", "In r²SCAN, a gap as narrow as this crystal's is often half the real one, or less."]}, "run_times": {"this_property": ["Our DFT code, r²SCAN single point with density of states (8 atoms, 363 k-points, 2,205-point k-mesh for the density of states): 14 s on 4 vCPUs (AMD EPYC)."]}}